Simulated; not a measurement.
{"formula": "Sc3SiSe", "space_group": "P2_1/m", "property": "Bader charges", "method": {"name": "r²SCAN, with Bader's analysis of the density", "program": "our DFT code", "known_error": "In our tests on over 100 crystals, our DFT code's and VASP's mean charges of an element differed by 0.01 e in the median, and by about 0.3 e at most, in perchlorates, where our DFT code's match a calculation with all the electrons."}, "notes": ["Sites are numbered by element in the order of the structure's list, and are given only where an element's atoms differ by 0.05 e or more.", "A Bader charge is not an oxidation state: in a salt it's usually smaller, and in an alloy it also counts how the atoms share the space.", "Our own script averages the atoms' charges, and gives any maximum of the density on a bond between two like atoms of a non-metal or metalloid to those atoms.", "Electrons between the atoms, as in an electride, count as an atom's unless the density has a maximum there."], "caution": "The crystal's structure or ground state is in some doubt; see the notes after the results.", "values": {"mean_charges_e": {"Sc": 1.35, "Si": -2.43, "Se": -1.61}, "charges_of_unlike_sites_e": {"Sc1": 1.42, "Sc2": 1.5, "Sc3": 1.11}, "mean_basin_volumes_Å3": {"Sc": 14.1, "Si": 35.3, "Se": 32.4}}, "structure": {"cell": {"a": 7.624, "b": 3.786, "c": 7.644, "beta": 95.09}, "sites": [["Sc", "2e", 0.1085, 0.25, 0.371], ["Sc", "2e", 0.6176, 0.25, 0.3311], ["Sc", "2e", 0.8444, 0.25, 0.9878], ["Si", "2e", 0.1364, 0.25, 0.7488], ["Se", "2e", 0.6397, 0.25, 0.6826]], "relaxed_in": "r²SCAN", "starting_structure": "a calculated one from the Alexandria database"}, "ground_state": {"method": "r²SCAN", "program": "our DFT code", "energy_above_hull_meV_per_atom": 102, "magnetic_order": "ferromagnetic", "kind_of_order_is_decided_in_this_method": false}, "notes_on_the_results": {"notes": ["The remaining notes are on the crystal's structure and ground state.", "The magnetic order is undecided, since the lowest states are too close to rank with confidence. DFT often gives a metal weak moments that the real one lacks, so this one's may not be real."]}, "run_times": {"this_property": ["Our DFT code, r²SCAN single point with Bader charges (10 atoms, 400 k-points, spin-polarised): 54 s on 16 vCPUs (AMD EPYC)."]}}